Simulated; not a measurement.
{"formula": "KPrPdO3", "space_group": "C2/m", "property": "lattice thermal conductivity", "of": {"temperature_K": 300}, "method": {"name": "the phonons' Boltzmann equation with three-phonon, four-phonon and isotope scattering, and wave-like tunnelling between branches, on forces from r²SCAN", "program": "Our DFT code, phono3py 4.13 and FourPhonon 1.3, with our own scripts for the force constants", "known_error": "In our test of r²SCAN near 300 K on 44 crystals that are bonded in three dimensions, it lay typically 13% above single crystals' measured values and 50% above polycrystals', and one in ten was off by a factor of 2."}, "notes": ["The conductivity is a mean over directions, for the perfect lattice as it is at 0 K, whether or not that survives to this temperature.", "The force constants were fitted to the forces in 118 randomly displaced supercells, with Born charges found by perturbation theory in our DFT code with r²SCAN.", "The strongest bonds set the cubic forces' share, which says little of a loosely held atom.", "The carriers' medians are weighted by the heat that each mode carries, and that of the free path needn't be the product of the other two. These medians follow whichever modes still carry the heat, so more scattering can raise them.", "The carriers' speed along a direction is only its part that way, and the figures that name no direction are of the mean.", "Branches are counted from the lowest at each wavevector.", "The phonons' mesh has 910 wavevectors, and a listed mode's share of the heat is that of all its equivalent wavevectors together. The modes nearest Γ also stand for the longer waves that the mesh misses, so their shares, and those of the lowest frequencies, depend on the mesh.", "Tunnelling between branches is in the conductivity, and is left out of the shares of the heat and of the medians.", "The 4f levels of Pr, which scatter phonons and hold heat in a real crystal, are left out.", "Wavevectors q are in the reciprocal axes of the conventional cell.", "Our tests of these vibrations against measurement had no crystal with a partly filled 4f shell in the core.", "The remaining notes are on the crystal's structure and ground state.", "Pr is calculated as trivalent, with its 4f electrons held in the core, so their moment and levels are left out. Its PAW file is pslibrary's, regenerated with an added f projector that was set by agreement with VASP.", "Pr's filled 4f level can really lie above the anions' bands, and narrow the gap greatly."], "caution": "The crystal's structure or ground state is in some doubt; see the notes after the results.", "values": {"conductivity_W_per_m_K": 4.3, "conductivity_by_axis_W_per_m_K": {"a": 5.7, "b": 5.7, "c": 1.7}, "principal_conductivities_W_per_m_K": [1.5, 5.7, 5.7], "isotopically_pure_conductivity_W_per_m_K": 4.3, "conductivity_in_100_nm_grains_W_per_m_K": 2.9, "conductivity_by_axis_within_one_100_nm_grain_W_per_m_K": {"a": 3.4, "b": 4.1, "c": 1.2}, "frequency_below_which_heat_is_carried_in_100_nm_grains_cm-1": {"50%": 70, "90%": 287}, "percent_of_heat_by_the_lowest_three_branches_in_100_nm_grains": 62, "lattice_thermal_diffusivity_mm2_per_s": 1.9, "isochoric_heat_capacity_MJ_per_m3_K": 2.23, "heat_carriers": {"median_free_path_nm": 37, "median_speed_km_per_s": 3.0, "median_lifetime_ps": 11, "percent_of_heat_capacity_that_carries_half_the_heat": 0.61}, "heat_carriers_along_the_best_direction": {"median_speed_km_per_s": 2.7, "median_lifetime_ps": 14, "percent_of_heat_capacity_that_carries_half_the_heat": 0.24}, "heat_carriers_along_the_worst_direction": {"median_speed_km_per_s": 1.7, "median_lifetime_ps": 14, "percent_of_heat_capacity_that_carries_half_the_heat": 0.23}, "frequency_below_which_heat_is_carried_cm-1": {"50%": 52, "90%": 191}, "percent_of_heat_by_frequency_cm-1": {"0 to 50": 49, "50 to 100": 29, "100 to 150": 9, "150 to 200": 4, "200 to 250": 2, "250 to 300": 1, "300 to 350": 0, "350 to 400": 0, "400 to 450": 0, "450 to 500": 1, "over 500": 4}, "percent_of_heat_by_branch": {"1": 13, "2": 31, "3": 30, "4": 2, "5": 2, "6": 1, "7 to 36": 20}, "modes_that_carry_the_most_heat": [{"branch": 2, "at": "q = (1/5, 0, 0)", "equivalent_wavevectors": 2, "frequency_cm-1": 17, "speed_km_per_s": 3.2, "lifetime_ps": 380, "percent_of_heat": 6.7}, {"branch": 3, "at": "q = (1/5, 1/13, 0)", "equivalent_wavevectors": 4, "frequency_cm-1": 50, "speed_km_per_s": 5.8, "lifetime_ps": 31, "percent_of_heat": 4.0}, {"branch": 3, "at": "q = (0, 1/13, 0)", "equivalent_wavevectors": 2, "frequency_cm-1": 42, "speed_km_per_s": 6.2, "lifetime_ps": 29, "percent_of_heat": 2.7}, {"branch": 2, "at": "q = (0, 1/13, 0)", "equivalent_wavevectors": 2, "frequency_cm-1": 20, "speed_km_per_s": 3.1, "lifetime_ps": 100, "percent_of_heat": 2.4}, {"branch": 3, "at": "q = (1/5, 0, 0)", "equivalent_wavevectors": 2, "frequency_cm-1": 31, "speed_km_per_s": 6.0, "lifetime_ps": 33, "percent_of_heat": 2.1}, {"branch": 3, "at": "q = (1/5, 1/13, −1/7)", "equivalent_wavevectors": 4, "frequency_cm-1": 50, "speed_km_per_s": 5.5, "lifetime_ps": 17, "percent_of_heat": 2.0}, {"branch": 3, "at": "q = (1/5, 0, −1/7)", "equivalent_wavevectors": 2, "frequency_cm-1": 32, "speed_km_per_s": 5.0, "lifetime_ps": 34, "percent_of_heat": 1.9}, {"branch": 3, "at": "q = (0, 1/13, 1/7)", "equivalent_wavevectors": 4, "frequency_cm-1": 45, "speed_km_per_s": 5.6, "lifetime_ps": 14, "percent_of_heat": 1.7}], "heat_capacity_weighted_anharmonic_linewidth_percent_of_frequency": 3.8, "cubic_forces_at_classical_thermal_displacements_percent_of_harmonic": 19, "four_phonon_percent_of_heat_carrying_phonons_scattering": 8, "tunnelling_percent_of_conductivity": 7}, "structure": {"cell": {"a": 13.348, "b": 3.966, "c": 7.435, "beta": 105.3}, "sites": [["K", "4i", 0.1425, 0, 0.0652], ["Pr", "4i", 0.1495, 0, 0.5806], ["Pd", "4i", 0.4939, 0, 0.7279], ["O", "4i", 0.0064, 0, 0.3028], ["O", "4i", 0.3332, 0, 0.6359], ["O", "4i", 0.3484, 0, 0.2157]], "relaxed_in": "r²SCAN", "starting_structure": "a measured one from the Crystallography Open Database"}, "ground_state": {"method": "r²SCAN", "program": "our DFT code", "energy_above_hull_meV_per_atom": 0, "magnetic_order_without_4f_moments": "none"}, "notes_on_the_results": {"notes": ["The direction of the lowest principal value lies 4° from the normal to a and b.", "The conductivity would be 10% higher without four-phonon scattering, and unchanged in the relaxation-time approximation.", "Our own correction for the longest sound waves, which phono3py's mesh samples poorly, gives 12% of the conductivity.", "The grains' walls are taken to scatter every phonon. The conductivity in grains includes 0.29 W/(m K) of tunnelling, which was calculated again with the walls' scattering added to the modes' widths. The values by axis within one grain include tunnelling.", "Tunnelling isn't calculated again for the mean values without four-phonon scattering and with one isotope of each element, but is held at 0.29 W/(m K).", "By the fitted force constants, the lowest optical mode at Γ is 88 cm⁻¹, moving the atoms mostly along b, with 58% of its kinetic energy on Pr, 25% on K and 13% on Pd; and the lowest mode of the waves that double the cell, at q = (0, 0, 1/2), is 36 cm⁻¹, moving the atoms mostly along b, with 54% of its kinetic energy on Pr, 31% on Pd and 14% on O. Under 40 cm⁻¹ the fit can be off by tens of cm⁻¹, and can hide a weak instability. A mode can be low because its atoms are heavy, so these shares needn't show which atom is held most loosely.", "A separate calculation of its harmonic spectrum, by frozen waves, found no imaginary mode at its own wavevectors.", "The remaining notes are on the crystal's structure and ground state.", "In our tests on compounds of Rh, Ir, Pd, Pt or Au with oxygen or a halogen, so narrow a gap in r²SCAN was typically 45 to 65% narrower than HSE06's, which may itself be too wide."]}, "run_times": {"this_property": ["Drawing of randomly displaced supercells: 2 s on 4 vCPUs (AMD EPYC).", "Our DFT code, r²SCAN single point, 98 runs: from 8 s (48 atoms, 2×2×2 k-mesh) to 46 s (60 atoms, 3×3×3 k-mesh) on 16 vCPUs (AMD EPYC), summing to 25 min.", "Our DFT code, r²SCAN single point, 24 runs (36 atoms): from 27 s (2×2×2 k-mesh) to 39 s (12 k-points) on 4 vCPUs (AMD EPYC), summing to 14 min.", "Our DFT code, r²SCAN DFPT permittivity and Born charges with their ground state (12 atoms, 128 k-points, 400-point k-mesh for the field's response in a reduced basis, 720-point k-mesh for the sum of the electric susceptibility): 5.0 min on 16 vCPUs (AMD EPYC).", "phono3py and FourPhonon, phonon Boltzmann transport with three-phonon scattering and randomly sampled four-phonon processes, after a fit of force constants to given forces (12 atoms, 910 three-phonon q-points): 7.2 min on 16 vCPUs (AMD EPYC).", "Together these used 11 vCPU-hours."]}}